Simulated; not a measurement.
{"formula": "V2O3(SeO4)2", "space_group": "C2/c", "property": "point defect", "of": {"defect": "C on O's site", "site": ["O", "8f", 0.2445, 0.151, 0.2805]}, "method": {"name": "r²SCAN supercell at one k-point, searched from several starting structures in PBEsol, relaxed in VASP, given its energies by single points in our DFT code, corrected for its size, and set against HSE06's band edges", "program": "VASP 6.6.1 for the supercells' structures, with our DFT code for their energies, our DFT code for the band edges and the permittivity, and pydefect 0.10.1 for the correction", "known_error": "Twenty-four acceptors' levels were 0.26 eV from measured ones on average, and mostly too deep; formation energies were 0.5 eV off for Schottky and Frenkel pairs, nearly all in halides, and a like calculation of neutral oxygen vacancies was 0.8 eV off. All those tests but the oxygen vacancies' had VASP's energies for the supercells, and not our DFT code's. The cells weren't relaxed again in our DFT code, which would usually change the energies only slightly. A capture's relaxation and emission peak are more sensitive to that."}, "notes": ["The remaining notes are on the crystal's structure and ground state.", "In our tests on thirteen oxides of pentavalent V, the gap in r²SCAN was from 13% narrower than the measured one to 30% wider, and more often wider."], "caution": "Some of these results are doubtful; see the notes after them.", "structure": {"cell": {"a": 15.398, "b": 5.567, "c": 9.815, "beta": 111.54}, "sites": [["V", "8f", 0.1214, 0.0863, 0.2933], ["Se", "8f", 0.1467, 0.3647, 0.5995], ["O", "4e", 0, 0.1123, 0.25], ["O", "8f", 0.0909, 0.4059, 0.1254], ["O", "8f", 0.0956, 0.1095, 0.6181], ["O", "8f", 0.1474, 0.3634, 0.4306], ["O", "8f", 0.1514, 0.1157, 0.9113], ["O", "8f", 0.2445, 0.151, 0.2805]], "relaxed_in": "r²SCAN", "starting_structure": "a calculated one from the Materials Project"}, "values": {"host_band_gap_eV": 3.74, "stable_charges": [4, 2, 1, 0], "further_charges_may_be_stable": true, "transition_levels": [{"charges": "+4/+2", "above_valence_band_eV": null, "below_conduction_band_eV": null}, {"charges": "+2/+1", "above_valence_band_eV": 2.4, "below_conduction_band_eV": 1.34, "kind": "electron localised at the defect"}, {"charges": "+1/0", "above_valence_band_eV": null, "below_conduction_band_eV": null}], "formation_energy_with_fermi_level_at_valence_band_top_eV": {"+4": null, "+3": -2.24, "+2": null, "+1": 1.29, "0": null}, "formation_energy_with_fermi_level_in_mid_gap_eV": 2.62, "growth_for_these_energies": {"chemical_potentials_from_elements_at_0_K_eV": {"C": -4.09, "O": 0.0}, "in_equilibrium_with": ["the phases into which the crystal would decompose, in its place", "solid CO₂ from the Materials Project"]}, "unpaired_electrons": {"+4": 0, "+2": null, "+1": 1}}, "ground_state": {"method": "r²SCAN", "program": "our DFT code", "energy_above_hull_meV_per_atom": 28, "magnetic_order": "none"}, "notes_on_the_results": {"notes": ["Charges from +4 to −2 were calculated, in a supercell of 90 atoms whose images lie 9.8 Å apart. There, at one mean-value k-point, away from Γ, VASP relaxed 25 defect structures with PBEsol, and then, with r²SCAN, the best at each charge that the defect held. A relaxation stops, often at its first step in the second functional, once it is predicted to gain under 4 meV more in the first or 8 meV in the second, and that gain is counted. One that runs out of steps may have up to 50 meV left. The size correction (after Kumagai and Oba) uses a static permittivity of 7.6 to 17.9 by axis. Of three sites it is on the one that is lowest at a charge of −2, by 0.11 and 1.81 eV in PBEsol. Its other charges were started only there, and on another site its levels may differ. Of the six sites that O has, only three were calculated.", "Aligned by the mean electrostatic potential, HSE06's valence-band top lies 0.77 eV below r²SCAN's, and its conduction-band bottom 0.55 eV above r²SCAN's, whose gap is 2.41 eV with the supercell's settings. Unless it is said below, a deep level stays put while those edges move, so its depth changes by that edge's shift.", "The formation energies and levels are from single points in our DFT code with r²SCAN, at the same k-point, on the structures that VASP relaxed: the perfect cell's and the defect's at charges of +4, +3, +2, +1, 0, −1 and −2, and also as the trapped electron distorts it. The elements' energies are our DFT code's too, as the chemical potentials are. The structures, the spins, the orbitals that decide which states count, the band masses and the relaxation that follows a capture are VASP's. So are r²SCAN's own gap and band edges above, and the energy by which the perfect crystal traps a carrier, which therefore compares only roughly with the energies here.", "A charge between +4 and +2 may be stable too. At the level (+2/+1) the electron is localised on a single V (one with 6 O neighbours). Its energy is taken from the orbital that it fills, in the distorted cell with that orbital empty, since r²SCAN would spread it out, and moves with the conduction-band bottom from r²SCAN to HSE06. The level (+1/0) isn't given: a further electron may well be held like the one before it, but this method can't show how deeply. It isn't known whether the defect can turn negative.", "At a charge of +2, it has 2 O at 1.17 Å, where O had 1 Se at 1.66 Å and 1 V at 1.98 Å (of which 1 V is now 3.37 Å away and 1 Se is now 3.14 Å away), and lies 2.7 Å off the site, and 3 O atoms have moved 1.3 to 1.6 Å off their sites. At a charge of +4, it has 2 O at 1.17 Å, where O had 1 Se at 1.66 Å and 1 V at 1.98 Å (of which 1 V is now 3.23 Å away and 1 Se is now 3.07 Å away), and lies 1.9 Å off the site, and one O atom has moved 1.4 Å towards the defect's site. At a charge of +1 the defect has the localised electron. 79% of its orbital is on one V, with 6% on another V nearby. The first V's 6 bonds to O, of 1.57 to 2.53 Å, lengthen by between 0.00 and 0.08 Å.", "By these energies the crystal can't form from O₂ at 1000 K and 1 bar (−1.10 eV for O), so, of the growths that its competing phases allow, the one that needs the least of that gas is taken, whether or not it is the best. These energies put the crystal 24 meV per atom above its competing phases of other formulas, which is within the functional's error, so it is taken as level with them, which narrows the chemical potentials' range or fixes them.", "Where this defect's charge is +4 or +2, an atom has left its site, or a carrier lies some way off, so the defect has no clear centre. The size correction's point charge is then put at whichever of several places, among the defect's parts, makes the correction largest. One point charge describes so extended a defect only roughly, so those energies and their levels are less sure.", "These further numbers aren't settled. By r²SCAN's own states, at +4, +3, +2, +1, 0, −1 and −2, without the trapped one, the metastable (+1/0) lies 1.52 eV above the valence-band top.", "By this method an electron also traps itself in the perfect crystal, by 0.50 eV, so no more than the rest of its depth binds it to the defect.", "These numbers aren't settled, and are only for information. With the Fermi level at the valence-band top, the formation energy came out at 4.84 eV or less at a charge of 0. A bound isn't a run's energy, but that of the next charge with a weakly bound carrier added.", "With the Fermi level at the valence-band top, the formation energy is 13.84 eV at a charge of −1 and 17.39 eV at −2. By these runs those charges are never stable, and in a larger cell the defect may not keep them.", "With the Fermi level near enough to the valence-band top its energy may be below zero, and if so it would form until it had pushed the Fermi level back.", "The size correction reaches 1.8 eV, so the energy at a charge of +4 is less sure. No charge more positive than +4 was calculated, though it may reach one, so a level may be missing, and the formation energy too high. At a charge of +2 it has moved so far that it is really an interstitial beside a vacancy. Only the nearest neighbours are listed, so longer bonds may be left out. In such a compound of V, HSE06's gap may be too wide as well as too narrow, and the levels' depths err with it. The edges' error also passes into the formation energies of charged states, and of those with a shallow or localised carrier.", "At one or more charges, the potentials at the distant atoms, on which the correction for the supercell's size is aligned, disagree among themselves. So that correction is unusually uncertain there, and the values that it's likeliest to spoil aren't given.", "With two or more holes, this defect may have a lower structure than the search found, since the atoms around it can then bond or move in more ways than were tried. So the values that this is likeliest to change aren't given, and the others are for the structures that were found."]}, "run_times": {"this_property": ["Our DFT code, r²SCAN single point, 10 runs: from 16 s (30 atoms, 30 k-points) to 2.6 min (90 atoms, 1 k-point, spin-polarised, charged cell) on 4 vCPUs (Intel Xeon), summing to 13 min.", "Our DFT code, HSE06 single point with band energies (30 atoms, 30 k-points, bands at 2 k-points): 4.3 min on 16 vCPUs (AMD EPYC).", "Our DFT code, r²SCAN single point with band energies (30 atoms, 60 k-points, bands at 4 k-points): 10 s on 16 vCPUs (AMD EPYC).", "Our DFT code, r²SCAN DFPT Γ-point phonons, permittivity and Born charges with their ground state (30 atoms, 36 k-points, further k-points of its own for the field's response): 6 s on one H100 GPU.", "pydefect, finite-size charge corrections, 34 runs: 2 to 5 s each on 4 vCPUs, summing to 97 s.", "Our DFT code, r²SCAN single point with band energies (30 atoms, 60 k-points, bands at 13 k-points): 69 s on 4 vCPUs (Intel Xeon).", "Its runs, timed or not, include those on the perfect crystal, and any on an element, but not those behind its hull of competing phases."]}}